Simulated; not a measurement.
{"formula": "TbMnO3", "space_group": "Pnma", "property": "the optical frequencies, with the atoms that move in each", "method": {"name": "lattice dynamics at Γ, starting from the crystal as relaxed in HSEsol", "program": "our DFT code", "run_in": "HSEsol", "as_run": ["Our DFT code calculated the vibrations at Γ by perturbation theory in HSEsol, for the relaxed crystal, in its magnetic order. The force constants come from a coarser k-mesh than usual, on which soft polar vibrations come out too soft."], "in_general": "The harmonic frequencies at the zone centre of the primitive cell are calculated in the ground state's own method and magnetic order, for a metal or an insulator. They leave out the longitudinal shift, anharmonicity and the rest of the zone, so they can't show that a crystal is stable. Against 15 or more crystals' measurements, r²SCAN's and HSE06's highest frequency was typically 2 or 3% off, more if soft. Our DFT code gives the force constants, or VASP the forces on displaced atoms, from which our own scripts take them. The scripts impose the crystal's symmetry and the acoustic sum rule, and find the modes.", "caveats": ["Our PAW files hold the 4f electrons of Tb in the core, as those of a trivalent ion, so its 4f moments and levels are left out unless a method treats that shell by name."]}, "notes": ["Our DFT code calculated the vibrations at Γ by perturbation theory in HSEsol, for the relaxed crystal, in its magnetic order. The force constants come from a coarser k-mesh than usual, on which soft polar vibrations come out too soft."], "structure": {"cell": {"a": 5.823, "b": 7.269, "c": 5.231}, "sites": [["Tb", "4c", 0.0855, 0.25, 0.4821], ["Mn", "4a", 0, 0, 0], ["O", "4c", 0.4659, 0.25, 0.6085], ["O", "8d", 0.1716, 0.5522, 0.7036]], "relaxed_in": "HSEsol", "starting_structure": "a measured one from the Crystallography Open Database"}, "values": {"lowest_optical_vibration_at_Γ_in_cm⁻¹": 87, "highest_vibration_at_Γ_without_the_longitudinal_shift_in_cm⁻¹": 695}, "notes_on_the_results": {"notes": ["Optical vibrations at Γ in cm⁻¹, each with the element that has the largest share of its kinetic energy: 87 (83% Tb), 98 (76% Tb), 118 (97% Tb), 118 (98% Tb), 120 (73% Tb), 143 (98% Tb), 145 (96% Tb), 168 (94% Tb), 172 (47% Mn), 172 (98% Tb), 176 (56% Mn), 188 (37% Mn), 190 (69% Mn), 203 (77% Mn), 211 (57% Mn), 227 (65% Mn), 265 (46% O), 266 (64% Mn), 283 (60% Mn), 288 (98% O), 290 (48% O), 292 (96% O), 318 (57% O), 322 (99% O), 328 (99% O), 333 (93% O), 339 (88% O), 339 (68% O), 340 (98% O), 341 (99% O), 347 (57% O), 364 (97% O), 371 (51% O), 391 (74% O), 392 (98% O), 403 (88% O), 411 (100% O), 421 (75% Mn), 476 (100% O), 483 (99% O), 484 (88% O), 500 (100% O), 515 (100% O), 518 (96% O), 530 (100% O), 537 (66% O), 538 (97% O), 550 (100% O), 554 (74% O), 559 (68% O), 589 (73% O), 592 (76% O), 609 (87% O), 617 (88% O), 642 (100% O), 693 (99% O), 695 (100% O). In a polar crystal these are the transverse frequencies.", "Each element's frequency in cm⁻¹, if one of its atoms moved in every primitive cell, all in step, with the other atoms held, as a root mean square over sites and directions: Tb 154, Mn 330 and O 456. The root mean square of all the frequencies at Γ, with the three acoustic ones as zero, is 389 cm⁻¹."]}, "run_times": {"this_calculation": ["Our DFT code, HSEsol DFPT Γ-point phonons with their ground state (20 atoms, 24 k-points, spin-polarised): 50 min on 32 vCPUs (AMD EPYC)."]}}